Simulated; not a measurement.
{"formula": "KSrCdBr5", "space_group": "C2/c", "property": "refractive index and optical absorption", "method": {"name": "r²SCAN+rVV10 by independent particles, moved to HSE06's gap, without excitons, local fields, phonons or spin–orbit coupling", "program": "dft", "known_error": "In our tests on 54 crystals with direct gaps over 1.2 eV, it missed the refractive index measured below the gap by 3% on average, while Abbe numbers were about a quarter too high, and absorption near the edge was often only half the measured."}, "notes": ["The onsets rest on HSE06's gap, which is too narrow in such halides, and leave out excitons, which lower a real edge and so take back part of that error. In our tests on five, that gap lay from 1.5 eV under the measured edge of absorption to 0.3 above it.", "The remaining notes are on the crystal's structure and ground state.", "The gap of a halide in r²SCAN+rVV10 is typically 25 to 35% too narrow, by our tests."], "caution": "Some of these results are doubtful; see the notes after them.", "structure": {"cell": {"a": 9.532, "b": 12.845, "c": 10.424, "beta": 112.5}, "sites": [["K", "4e", 0, 0.3546, 0.25], ["Sr", "4a", 0, 0, 0], ["Cd", "4e", 0, 0.6803, 0.25], ["Br", "4e", 0, 0.1048, 0.25], ["Br", "8f", 0.1399, 0.2082, 0.6283], ["Br", "8f", 0.1709, 0.4398, 0.9534]], "relaxed_in": "r²SCAN+rVV10", "starting_structure": "a calculated one from the Alexandria database"}, "values": {"refractive_index_at_long_wavelengths": 1.72, "electronic_permittivity": 2.95, "refractive_index_at_589_nm": 1.75, "refractive_index_at_589_nm_by_polarisation": {"perpendicular to the bc plane": 1.74, "along b": 1.75, "along c": 1.76}, "birefringence_at_long_wavelengths": 0.023, "birefringence_at_589_nm": 0.026, "abbe_number": 30, "onset_of_direct_absorption_at_1_per_μm_eV": 4.64, "onset_above_band_gap_eV": 0.08, "onset_of_direct_absorption_at_10_per_μm_eV": 5.29, "direct_absorption_at_589_nm_per_μm": 0, "efficiency_of_an_ideal_solar_cell_0.5_μm_thick_by_direct_absorption_percent": 0.0}, "ground_state": {"method": "r²SCAN+rVV10", "program": "dft", "energy_above_hull_meV_per_atom": 81, "magnetic_order": "none"}, "notes_on_the_results": {"notes": ["Every transition is moved up by 0.70 eV, which makes the least direct gap 4.56 eV, as in HSE06. That is also its band gap.", "The transition across r²SCAN+rVV10's least direct gap, at Γ, is allowed: its Kane energy 2|p|²/m is 1.66 eV, as a mean over polarisations.", "Some polarisation reaches 1 per μm at 4.57 eV, and at 4.79 eV all of them do, a spread of 0.22 eV. The first polarisation lies at 55° from a and the last along b, 90° apart.", "Up to 12 eV, the mean ε₂, smoothed by 0.1 eV, has peaks of 2.1 at 5.9 eV and 4.4 at 7.9 eV.", "Spin–orbit coupling, which is left out, narrows the band gap by 0.10 eV, and may move the onsets by as much."]}, "run_times": {"this_property": ["HSE06 single point with band energies (16 atoms, 12 k-points, bands at 4 k-points): 52 s on 16 vCPUs (Intel Xeon).", "r²SCAN+rVV10 single point with independent-particle optics (16 atoms, 30 k-points, 184 bands, k·p interpolation between the k-points): 3.3 min on 4 vCPUs (Intel Xeon).", "r²SCAN+rVV10 single point with independent-particle optics (16 atoms, 30 k-points, 1 k-point for the optics, 56 empty bands): 75 s on 4 vCPUs (Intel Xeon).", "Together these used 32 vCPU-minutes."]}}